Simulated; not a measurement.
{"formula": "TiIn", "space_group": "Pnma", "property": "plasma frequency and Fermi velocity", "method": {"name": "r²SCAN", "program": "The DFT code and BoltzTraP2 26.3.1", "known_error": "In our tests on 28 metals, its plasma frequencies missed the measured ones by 13% in the median and were mostly too high, most of all in the magnets Fe and FeSn, at 1.7 and 2.6 times the measured."}, "notes": ["BoltzTraP2 interpolated the bands from 2688 irreducible k-points. The sums over the Fermi surface are at 300 K, without spin–orbit coupling. The plasma frequency is Drude's, unscreened. All electrons are taken to have one mean free path λ, which isn't calculated. Correlations that make electrons heavier are left out.", "These are the figures of the magnetic order that is given, and can change much with that order.", "The remaining notes are on the crystal's structure and ground state.", "r²SCAN can give a metal moments that are too large, or that the real one lacks, and can choose the wrong order."], "caution": "The crystal's structure or ground state is in some doubt; see the notes after the results.", "structure": {"cell": {"a": 5.682, "b": 4.717, "c": 5.834}, "sites": [["Ti", "4c", 0.0947, 0.25, 0.1164], ["In", "4c", 0.1073, 0.25, 0.6221]], "relaxed_in": "r²SCAN", "starting_structure": "a calculated one from the Open Quantum Materials Database"}, "values": {"plasma_frequency_eV": 2.37, "rms_fermi_velocity_1e5_m_per_s": 2.85, "resistivity_times_mean_free_path_1e-16_ohm_m2": 26.7, "lowest_plasma_frequency_eV": 2.32, "highest_plasma_frequency_eV": 2.4, "resistivity_times_mean_free_path_along_best_axis_1e-16_ohm_m2": 25.8, "resistivity_times_mean_free_path_along_worst_axis_1e-16_ohm_m2": 27.1}, "ground_state": {"method": "r²SCAN", "program": "dft", "energy_above_hull_meV_per_atom": 58, "magnetic_order": "antiferromagnetic"}, "notes_on_the_results": {"notes": ["The plasma frequency is 2.40 eV along c, 2.39 along a and 2.32 along b, with a root mean square of 2.37. On their own k-mesh, these sums have 0.52 states per eV and atom at the Fermi level.", "The resistivity times λ is 25.8 × 10⁻¹⁶ Ω m² along c, 27.1 along a and 27.1 along b, with a harmonic mean of 26.7.", "The remaining notes are on the crystal's structure and ground state.", "The crystal lies 58 meV per atom above another structure of this formula, one from the Materials Project in space group P4/mmm."]}, "run_times": {"this_property": ["r²SCAN single point with band energies, 9 runs (8 atoms, 588 k-points, spin-polarised): from 21 s to 75 s (both of those: bands at 896 k-points) on 16 vCPUs, summing to 6.4 min.", "BoltzTraP2, band interpolation and Boltzmann transport, 4 runs (8 atoms): from 5 s (12 bands, 140 irreducible k-points) to 50 s (12 bands, 2,688 irreducible k-points) on 4 vCPUs (AMD EPYC), summing to 66 s.", "Together these used 1.8 vCPU-hours."]}}